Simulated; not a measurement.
{"formula": "Ni(VO)2(PO4)2·4H2O", "space_group": "I4/m", "property": "refractive index and optical absorption", "method": {"name": "r²SCAN+U by independent particles, moved to HSE06's gap, without excitons, local fields, phonons or spin–orbit coupling", "program": "dft", "known_error": "We have no test on magnets, and in our tests on 54 other crystals with direct gaps over 1.2 eV, it missed the refractive index measured below the gap by 3% on average."}, "notes": ["In a magnet one shift for all transitions is crude, and those within an ion's own shell, which colour many such crystals, are missing.", "The onsets share the error of HSE06's gap. In our tests on 44 magnetic insulators of 3d metals, HSE06 missed the measured gap, mostly an edge of absorption, by 0.7 eV on average, and was usually too wide.", "Coordinates of k are in the reciprocal axes of the conventional cell.", "The remaining notes are on the crystal's structure and ground state.", "In our tests on oxides, the gap in r²SCAN with a U missed measured ones by 0.5 eV on average, and was about as often too wide as too narrow.", "r²SCAN+U can choose the wrong magnetic order, or give one to a crystal that really has none."], "caution": "Some of these results are doubtful; see the notes after them.", "structure": {"cell": {"a": 6.242, "c": 13.286}, "sites": [["Ni", "2a", 0, 0, 0], ["V", "4e", 0, 0, 0.2758], ["H", "16i", 0.1505, 0.3177, 0.4405], ["P", "4d", 0, 0.5, 0.25], ["O", "4e", 0, 0, 0.1551], ["O", "8h", 0.2005, 0.7407, 0], ["O", "16i", 0.0257, 0.3026, 0.3184]], "relaxed_in": "r²SCAN+U (U = 2.4 eV on Ni and 1 eV on V)", "starting_structure": "a calculated one from the Materials Project"}, "values": {"refractive_index_at_long_wavelengths": 1.7, "electronic_permittivity": 2.89, "refractive_index_at_589_nm": 1.72, "refractive_index_at_589_nm_by_polarisation": {"across c": 1.66, "along c": 1.83}, "birefringence_at_long_wavelengths": 0.158, "birefringence_at_589_nm": 0.167, "abbe_number": 46, "onset_of_direct_absorption_at_1_per_μm_eV": 4.18, "onset_above_band_gap_eV": 0.29, "onset_of_direct_absorption_at_10_per_μm_eV": 6.58, "direct_absorption_at_589_nm_per_μm": 0, "efficiency_of_an_ideal_solar_cell_0.5_μm_thick_by_direct_absorption_percent": 0.0}, "ground_state": {"method": "r²SCAN+U", "program": "dft", "energy_above_hull_meV_per_atom": 0, "magnetic_order": "ferromagnetic", "kind_of_order_is_decided_in_this_method": false}, "notes_on_the_results": {"notes": ["Every transition is moved up by 1.71 eV, which makes the least direct gap 4.04 eV, as in HSE06. The band gap in HSE06 is 3.88 eV, and without phonons nothing is absorbed between the two.", "The transition across r²SCAN+U's least direct gap, at a point near k = (0.38, 0.01, 0), is forbidden or nearly so: its Kane energy 2|p|²/m is under 0.01 eV. The first transition at that point whose mean Kane energy is 1 eV or more lies 2.79 eV higher.", "Some polarisation reaches 1 per μm at 4.15 eV, but from 4.36 to 5.13 eV none does, and only at 5.76 eV do they all. By axis, it is first reached at 4.15 eV across c and 5.76 eV along c. In between, the strongest absorption falls back to 0.00 per μm, at 4.53 eV.", "Up to 11 eV, the mean ε₂, smoothed, has 6 peaks, of which the lowest in energy and the most prominent are 4.2 at 7.0 eV, 2.7 at 8.2 eV, 2.6 at 9.6 eV and 2.1 at 10.8 eV.", "A weaker band lies below the main absorption, and the onset at 1 per μm may be either's.", "The remaining notes are on the crystal's structure and ground state.", "The magnetic order is undecided, since the lowest states are too close to rank with confidence.", "The gap depends on the order: in r²SCAN+U and on the same k-points, another state, with opposed spins and no net moment, has a gap that is 0.20 eV wider."]}, "run_times": {"this_property": ["HSE06 single point with band energies (27 atoms, 32 k-points, bands at 3 k-points, spin-polarised): 49 s on 16 vCPUs (AMD EPYC).", "r²SCAN+U single point with independent-particle optics, 2 runs (27 atoms, 144 k-points, spin-polarised): 37 s (1 k-point for the optics, 51 empty bands) and 7.5 min (80 empty bands) on 16 vCPUs (AMD EPYC).", "Together these used 2.4 vCPU-hours."]}}